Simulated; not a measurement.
{"formula": "Sc2ZrN2", "space_group": "Immm", "property": "pair of antisites", "of": {"defect": "Sc and Zr on each other's sites", "charge": 0}, "method": {"name": "r²SCAN supercell, relaxed in a fixed cell", "program": "dft", "known_error": "It wasn't checked against measurement; in our tests larger cells changed it by up to 0.52 eV, and may change it by more where the two atoms aren't neighbours or leave their sites."}, "notes": ["Two nearby atoms of unlike elements, from among Sc and Zr, were exchanged in a supercell of 50 atoms that repeats every 9.5 Å, and all atoms were relaxed in the fixed cell."], "structure": {"cell": {"a": 3.223, "b": 4.477, "c": 9.833}, "sites": [["Sc", "4i", 0, 0, 0.3174], ["Zr", "2a", 0, 0, 0], ["N", "4j", 0.5, 0, 0.1652]], "relaxed_in": "r²SCAN", "starting_structure": "a calculated one from the Alexandria database"}, "values": {"energy_to_exchange_two_nearby_atoms_eV": 0.02}, "ground_state": {"method": "r²SCAN", "program": "dft", "energy_above_hull_meV_per_atom": 68, "magnetic_order": "none"}, "notes_on_the_results": {"notes": ["The cheapest pair is Sc–Zr (3.12 Å), whose exchange takes 0.02 eV.", "The mean distance to the atoms that were nearest to each site goes from 2.22 to 2.24 Å with Zr on Sc's site (4 N) and from 2.29 to 2.27 Å with Sc on Zr's site (4 N).", "A learned potential (PET-OMat) gave DFT its first guesses, and found no other low minimum by pushing the atoms around this pair, leaving aside any in which it goes back. Also relaxed: Sc–Zr (3.29 Å), 0.01 eV higher."]}, "run_times": {"this_property": ["The learned potential PET-OMat, relaxations of a supercell with an antisite pair (50 atoms, 2 defect positions): 23 s on 16 vCPUs (AMD EPYC).", "r²SCAN relaxation in a fixed cell, 3 runs (50 atoms, 3×3×3 k-mesh, 4 steps): 37 to 41 s each on 16 vCPUs (AMD EPYC), summing to 1.9 min.", "r²SCAN single point, 7 runs: from 17 s (5 atoms, 2,160 k-points) to 4.5 min (50 atoms, 216 k-points) on 16 vCPUs (AMD EPYC), summing to 14 min.", "r²SCAN single point (5 atoms, 270 k-points): 9 s on 4 vCPUs (AMD EPYC).", "Together these used 4.3 vCPU-hours.", "Its runs, timed or not, include those on the perfect crystal."]}}